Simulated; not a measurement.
{"formula": "Ba5(AsO4)3Cl", "space_group": "P6_3/m", "property": "phonon spectrum", "method": {"name": "harmonic phonons by finite displacements in r²SCAN", "program": "The DFT code for the forces and phonopy 4.13 for the interpolation, with our own scripts for the force constants and sums", "known_error": "In our tests of r²SCAN on insulators without moments, the highest optical frequency at Γ, without any longitudinal shift, was typically 1.3% from the measured one (91 crystals) and the entropy at 298 K 1.2% (62), with nine in ten within about 6 and 4%, but one soft polar mode was 30% too low."}, "notes": ["The force constants are from frozen waves at 4 distinct wavevectors, on a superlattice that is at least 15 Å across.", "The LO–TO splitting is from Born charges and ε∞ found by perturbation theory with r²SCAN.", "The optical frequencies at Γ are without the shift of the longitudinal modes.", "The sums over the modes are given whether or not the crystal survives to each temperature, and leave out anharmonicity and thermal expansion.", "An instability between the calculated wavevectors could be missed, as could a weak one to a uniform strain.", "The Debye temperature is that of a Debye spectrum with the same mean frequency, and can lie far from the usual one, which rests on the sound waves.", "The dispersion's lines are in the reciprocal axes of the conventional cell, and run from Γ up to the wave that doubles the primitive cell. A point with * is interpolated, which is least sure for the lowest branches, and can make a real mode imaginary. At ζ = 0 the longitudinal modes have their shift for that direction. Only the lowest and the highest modes are listed, and … stands for the rest.", "The remaining notes are on the crystal's structure and ground state.", "The gap in r²SCAN is typically 20 to 30% too narrow, by our tests."], "structure": {"cell": {"a": 10.588, "c": 7.754}, "sites": [["Ba", "4f", "1/3", "2/3", 0.0017], ["Ba", "6h", 0.0113, 0.2567, 0.25], ["As", "6h", 0.407, 0.3716, 0.25], ["O", "6h", 0.148, 0.6666, 0.25], ["O", "6h", 0.53, 0.1222, 0.25], ["O", "12i", 0.0937, 0.3564, 0.5739], ["Cl", "2b", 0, 0, 0]], "relaxed_in": "r²SCAN", "starting_structure": "a measured one from the Crystallography Open Database"}, "values": {"has_imaginary_modes": false, "highest_frequency_cm-1": 854, "optical_frequencies_at_gamma_cm-1": [57, 57, 60, 60, 61, 61, 67, 67, 68, 71, 71, 75, 76, 76, 76, 77, 77, 78, 86, 91, 93, 95, 98, 98, 100, 108, 108, 111, 111, 117, 117, 120, 121, 123, 123, 123, 124, 124, 135, 135, 137, 138, 138, 139, 139, 143, 143, 147, 152, 154, 158, 159, 159, 160, 163, 173, 173, 178, 179, 179, 179, 188, 188, 189, 189, 191, 192, 198, 198, 317, 319, 319, 323, 323, 331, 336, 336, 349, 349, 356, 362, 377, 377, 377, 379, 379, 382, 382, 385, 401, 405, 405, 411, 411, 423, 430, 430, 433, 436, 789, 789, 790, 790, 791, 792, 800, 801, 801, 803, 803, 804, 804, 808, 813, 813, 813, 820, 822, 822, 824, 827, 827, 851], "highest_longitudinal_frequency_at_gamma_cm-1": 854, "frequencies_at_zone_boundary_cm-1": {"M": [38, 40, 43, 44, 56, 58, 62, 63, 63, 66, 68, 70, 71, 72, 72, 75, 76, 77, 78, 80, 83, 84, 87, 88, 88, 90, 95, 100, 108, 108, 110, 111, 112, 112, 114, 117, 118, 119, 124, 127, 128, 134, 136, 139, 142, 143, 146, 147, 147, 147, 151, 154, 156, 158, 159, 163, 167, 169, 170, 176, 181, 181, 184, 184, 186, 188, 188, 189, 194, 195, 199, 204, 316, 318, 319, 324, 331, 333, 335, 337, 348, 349, 355, 360, 375, 376, 378, 378, 379, 384, 386, 390, 398, 405, 412, 418, 423, 426, 427, 430, 437, 441, 787, 789, 791, 791, 796, 796, 800, 801, 802, 803, 805, 805, 808, 810, 811, 816, 817, 819, 820, 822, 822, 842, 844, 853], "A": [48, 48, 48, 48, 65, 65, 65, 65, 74, 74, 74, 74, 75, 75, 82, 82, 82, 82, 83, 83, 87, 87, 97, 97, 97, 97, 101, 101, 105, 105, 110, 110, 110, 110, 112, 112, 126, 126, 126, 126, 129, 129, 134, 134, 134, 134, 144, 144, 145, 145, 145, 145, 148, 148, 161, 161, 161, 161, 174, 174, 184, 184, 185, 185, 185, 185, 195, 195, 199, 199, 199, 199, 323, 323, 323, 323, 339, 339, 342, 342, 342, 342, 346, 346, 376, 376, 376, 376, 391, 391, 391, 391, 392, 392, 423, 423, 423, 423, 429, 429, 433, 433, 790, 790, 790, 790, 790, 790, 797, 797, 797, 797, 815, 815, 816, 816, 816, 816, 822, 822, 826, 826, 826, 826, 845, 845], "L": [53, 53, 54, 54, 58, 58, 63, 63, 66, 66, 74, 74, 76, 76, 79, 79, 80, 80, 82, 82, 86, 86, 94, 94, 100, 100, 106, 106, 109, 109, 113, 113, 116, 116, 118, 118, 120, 120, 122, 122, 129, 129, 135, 135, 137, 137, 140, 140, 147, 147, 151, 151, 153, 153, 154, 154, 160, 160, 169, 169, 180, 180, 184, 184, 186, 186, 197, 197, 198, 198, 202, 202, 323, 323, 326, 326, 335, 335, 339, 339, 341, 341, 352, 352, 376, 376, 380, 380, 383, 383, 393, 393, 395, 395, 409, 409, 425, 425, 433, 433, 435, 435, 789, 789, 789, 789, 793, 793, 799, 799, 801, 801, 809, 809, 814, 814, 817, 817, 818, 818, 827, 827, 832, 832, 845, 845]}, "dispersion_cm-1": {"(ζ, 0, 0)": {"ζ = 0": [0, 0, 0, 57, 57, 60, 60, 61, 62, 67, 67, 68, 71, 71, 75, 76, 76, 76, 77, 77, 78, 86, 91, 93, "…", 822, 822, 824, 827, 851, 854], "ζ = 1/4*": [21, 22, 38, 54, 55, 58, 59, 63, 64, 64, 66, 67, 71, 74, 74, "…", 822, 823, 834, 850, 853], "ζ = 1/2": [38, 40, 43, 44, 56, 58, 62, 63, 63, 66, 68, 70, 71, 72, 72, 75, "…", 820, 822, 822, 842, 844, 853]}, "(ζ, ζ, 0)": {"ζ = 0": [0, 0, 0, 57, 57, 60, 60, 61, 62, 67, 67, 68, 71, 71, 75, 76, 76, 76, 77, 77, 78, 86, 91, 93, "…", 822, 822, 824, 827, 851, 854], "ζ = 1/3*": [46, 46, 46, 46, 46, 52, 61, 61, 63, 68, 72, 72, 72, 75, 75, 75, 76, 76, 78, 80, 80, 86, "…", 818, 818, 821, 821, 823, 845, 845, 848], "ζ = 1/2": [38, 40, 43, 44, 56, 58, 62, 63, 63, 66, 68, 70, 71, 72, 72, 75, "…", 820, 822, 822, 842, 844, 853]}, "(0, 0, ζ)": {"ζ = 0": [0, 0, 0, 57, 57, 60, 60, 61, 61, 67, 67, 68, 71, 71, 75, 76, 76, 76, 77, 77, 79, 86, 91, 93, 95, "…", 822, 822, 824, 827, 827, 851, 853], "ζ = 1/4*": [26, 26, 52, 60, 60, 61, 61, 66, 66, 67, 67, 71, 75, 75, 76, 77, 77, 81, 81, 81, 81, 89, 94, 94, "…", 823, 823, 824, 828, 828, 846, 851], "ζ = 1/2": [48, 48, 48, 48, 65, 65, 65, 65, 74, 74, 74, 74, 75, 75, 82, 82, 82, 82, 83, 83, 87, 87, 97, 97, 97, 97, 101, 101, 105, 105, 110, 110, 110, 110, 112, 112, 126, 126, 126, 126, 129, 129, 134, 134, 134, 134, "…", 815, 815, 816, 816, 816, 816, 822, 822, 826, 826, 826, 826, 845, 845]}}, "density_of_states": {"bin_width_cm-1": 50, "percent_of_modes": [2, 19, 20, 16, 1, 0, 8, 9, 7, 0, 0, 0, 0, 0, 0, 7, 12, 0]}, "mean_frequency_cm-1": 313, "mean_frequency_by_element_cm-1": {"Ba": 99, "As": 325, "O": 414, "Cl": 143}, "debye_temperature_of_the_mean_frequency_K": 601, "widest_gap_cm-1": 346, "branch_groups": [{"branches": 72, "range_cm-1": [0, 209], "kinetic_energy_percent": {"Ba": 41, "O": 36, "As": 14}}, {"branches": 12, "range_cm-1": [316, 365], "kinetic_energy_percent": {"O": 97}}, {"branches": 18, "range_cm-1": [375, 441], "kinetic_energy_percent": {"O": 79, "As": 21}}, {"branches": 24, "range_cm-1": [787, 854], "kinetic_energy_percent": {"O": 84, "As": 15}}], "zero_point_energy_meV_per_atom": 58.3, "vibrational_free_energy_meV_per_atom": {"50 K": 58, "100 K": 54, "200 K": 39, "298 K": 15, "600 K": -95, "1000 K": -297}, "vibrational_entropy_J_per_K_mol_atoms": {"50 K": 3.3, "100 K": 9.5, "200 K": 19.6, "298 K": 27.0, "600 K": 42.1, "1000 K": 54.3}, "isochoric_heat_capacity_J_per_K_mol_atoms": {"50 K": 6.2, "100 K": 11.8, "200 K": 17.1, "298 K": 19.9, "600 K": 23.2, "1000 K": 24.3}, "isochoric_specific_heat_at_298_K_J_per_g_K": 0.366, "mean_on_site_force_constant_N_per_m": {"Ba": 96, "As": 793, "O": 230, "Cl": 46}, "rms_displacement_along_one_axis_at_298_K_Å": {"Ba": 0.096, "As": 0.083, "O": 0.123, "Cl": 0.12}, "rms_displacement_along_one_axis_at_0_K_Å": {"Ba": 0.038, "As": 0.038, "O": 0.067, "Cl": 0.06}, "rms_displacement_by_axis_at_298_K_Å": {"Ba": {"c": 0.087, "perpendicular to c": 0.1}, "As": {"c": 0.083, "perpendicular to c": 0.083}, "O": {"c": 0.118, "perpendicular to c": 0.126}, "Cl": {"c": 0.128, "perpendicular to c": 0.116}}}, "ground_state": {"method": "r²SCAN", "program": "dft", "energy_above_hull_meV_per_atom": 0, "magnetic_order": "none"}, "notes_on_the_results": {"notes": ["The zone's boundary is listed only where a wave doubles the cell. The softest mode there has 64% of its kinetic energy on Ba, 19% on As and 17% on O, and moves the atoms mostly perpendicular to c. O moves furthest."]}, "run_times": {"this_property": ["r²SCAN single point, 109 runs: from 29 s (42 atoms, 48 k-points) to 4.0 min (84 atoms, 24 k-points) on 16 vCPUs (Intel Xeon), summing to 3.4 h.", "r²SCAN DFPT permittivity and Born charges with their ground state (42 atoms, 3×3×3 k-mesh, further k-points of its own for the field's response): 44 s on 16 vCPUs (Intel Xeon).", "phonopy, phonon spectrum and thermal properties from given force constants (42 atoms): 20 s on 4 vCPUs (Intel Xeon).", "phonopy, phonon density of states from given force constants (42 atoms): 4 s on 4 vCPUs (Intel Xeon).", "phonopy, phonon dispersion from given force constants (42 atoms): 4 s on 4 vCPUs (Intel Xeon).", "Together these used 54 vCPU-hours."]}}